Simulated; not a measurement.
{"formula": "AgIrF6", "space_group": "C2/m", "property": "a calculation that gave no result", "of": {"calculation": "magnetocrystalline anisotropy", "settings": {"functional": "r2SCAN", "self-consistent": false}}, "method": {"name": "magnetocrystalline anisotropy, for the crystal as relaxed in r²SCAN", "program": "dft"}, "notes": ["The remaining notes are on the crystal's structure and ground state.", "The magnetic orders were compared without spin–orbit coupling, which is strong on Ir, and can change which is lowest.", "r²SCAN can choose the wrong magnetic order, or give one to a crystal that really has none."], "caution": "The crystal's structure or ground state is in some doubt; see the notes after the results.", "structure": {"cell": {"a": 8.122, "b": 6.071, "c": 5.397, "beta": 115.39}, "sites": [["Ag", "2a", 0, 0, 0], ["Ir", "2d", 0, 0.5, 0.5], ["F", "4i", 0.2642, 0, 0.4788], ["F", "8j", 0.0803, 0.2794, 0.7806]], "relaxed_in": "r²SCAN", "starting_structure": "a calculated one from the Alexandria database"}, "ground_state": {"method": "r²SCAN", "program": "dft", "energy_above_hull_meV_per_atom": 12, "magnetic_order": "antiferromagnetic"}, "notes_on_the_results": {"notes": ["The anisotropy is not settled, since second variation couldn't be solved, and self-consistent runs alone aren't made for an order of so low a symmetry. The finest k-mesh has 75 points, with a smearing of 0.05 eV.", "The remaining notes are on the crystal's structure and ground state.", "The crystal lies 12 meV per atom above another structure of this formula, one from OQMD in space group R-3.", "Without a U, the gap in r²SCAN of a compound with moments on an open d shell can be several times too narrow."]}, "run_times": {"this_calculation": ["r²SCAN single point with force-theorem magnetic anisotropy, stopped by an error (16 atoms, 75 k-points, spin-polarised): 33 s on 16 vCPUs (AMD EPYC).", "r²SCAN single point (16 atoms, 75 k-points, spin-polarised): 22 s on 16 vCPUs (AMD EPYC).", "pymatgen, Ewald sums of magnetic dipoles: 1 s on 4 vCPUs (AMD EPYC).", "Together these used 15 vCPU-minutes."]}}